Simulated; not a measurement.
{"series": "A molecule breaks one of a surface atom's bonds (the proton's relay: none; the surface: β-Si₃N₄(0001) with 6.0 Cl and 6.0 NH per nm²; the site: 1; the bond: to *N (a back bond); the atom's end groups: Cl₂; the atom's bonds to the solid: 2; the earlier steps: 1 × HCl)", "what_changes": "the etchant", "about": "These values are gathered from the members' own records, and the series may have further members that aren't given here. A pair of members is compared in the methods that have both. The methods disagree on it if two put it in opposite orders, each by more than any stated margin, and it's otherwise too close to tell if one is within that margin. Signs are counted likewise. A percentage is null where the mean size is within the margin. Agreement between methods doesn't show that they're right.", "quantities": [{"quantity": "the saddle's energy from the gas, in eV"}, {"quantity": "the adsorption energy, in eV", "methods_and_checks": ["Plane-wave PAW DFT on slabs in VASP 6.6.1, with no zero-point terms. A learned potential proposed the structures, r²SCAN+rVV10 converged them, and any other method is a single point on those. Where 17 saddles from the same search were set against experiments, mostly for small molecules on silicon and metals, r²SCAN+rVV10's energy from the gas was off by 0.38 eV on average (70% of their mean size), and too low in 16. Against seven measured activation energies of eliminations from silanes, halodisilanes and germanes in the gas, r²SCAN+rVV10 with zero-point terms was off by 0.18 eV on average (8%), and missed our mark on the changes between like reactions (0.28 eV off, or about 100% of their mean size). On those molecules ωB97M-V (7%) and CCSD(T) (5%) met our marks. The highest step of one atom's removal didn't predict the measured activation energies of eight whole etches of Si and SiO₂, and missed our mark. Three of those, all by halogens or their atoms, had a stage for which no path to a stable product was found, and the other five were off by 0.8 eV on average (about 80%). These checks, and any counts of repeated searches, are from calculations in our DFT code, another code. The quickest 26 of 28 steps that were searched afresh in both codes had the same sort of outcome, though in one a search found only a part of the path. Their r²SCAN+rVV10 barriers and other energies differed by a mean 0.018 eV (under 2%), and by at most 0.05 eV but for two reaction energies (0.13 and 0.28 eV), whose searches probably found different products. The other 2 weren't compared. RPBE has no dispersion term, so can put a state that dispersion binds, as it does a large adsorbed molecule, far too high. The methods' agreement is therefore also counted without it. A value “on a cluster” is a hybrid's on the slab, corrected to the named method on a cluster that is cut from it, and so isn't independent of that hybrid's."], "members": [{"member": "HCl", "note": "Its own record lists a doubt. Its path starts after some of the surface's atoms have changed their bonds, whose barrier wasn't calculated. In its product the site's dative bond has parted too.", "r²SCAN+rVV10": -0.1, "HSE06-D3(BJ)": -0.12, "rev-vdW-DF2": -0.1, "RPBE": 0.04, "ωB97M-V on a cluster": -0.11}, {"member": "HF", "note": "Its own record lists a doubt. In its product the site's dative bond has parted too.", "r²SCAN+rVV10": -0.2, "HSE06-D3(BJ)": -0.16, "rev-vdW-DF2": -0.17, "RPBE": 0.02}], "agreement": {"margin": 0.03, "all methods but RPBE and ωB97M-V on a cluster": {"on_each_member's_sign": {"agree": 2, "disagree": 0}, "on_each_pair's_order": {"agree": 1, "disagree": 0}}, "all methods": {"on_each_member's_sign": {"agree": 0, "disagree": 1, "too_close_to_tell": 1}, "on_each_pair's_order": {"agree": 0, "disagree": 0, "too_close_to_tell": 1}}, "HSE06-D3(BJ) against r²SCAN+rVV10": {"on_each_member's_sign": {"agree": 2, "disagree": 0}, "on_each_pair's_order": {"agree": 1, "disagree": 0}, "mean_difference": 0.01, "mean_absolute_difference_as_percent_of_the_mean_size": 20.0, "mean_absolute_difference_in_changes_between_members_as_percent_of_their_mean_size": 60.0}, "rev-vdW-DF2 against r²SCAN+rVV10": {"on_each_member's_sign": {"agree": 2, "disagree": 0}, "on_each_pair's_order": {"agree": 1, "disagree": 0}, "mean_difference": 0.015, "mean_absolute_difference_as_percent_of_the_mean_size": 10.0, "mean_absolute_difference_in_changes_between_members_as_percent_of_their_mean_size": 30.0}, "RPBE against r²SCAN+rVV10": {"on_each_member's_sign": {"agree": 0, "disagree": 1, "too_close_to_tell": 1}, "on_each_pair's_order": {"agree": 0, "disagree": 0, "too_close_to_tell": 1}, "mean_difference": 0.18, "mean_absolute_difference_as_percent_of_the_mean_size": 120.0, "mean_absolute_difference_in_changes_between_members_as_percent_of_their_mean_size": 80.0}}}, {"quantity": "the reaction energy, in eV", "methods_and_checks": ["Plane-wave PAW DFT on slabs in VASP 6.6.1, with no zero-point terms. A learned potential proposed the structures, r²SCAN+rVV10 converged them, and any other method is a single point on those. Where 17 saddles from the same search were set against experiments, mostly for small molecules on silicon and metals, r²SCAN+rVV10's energy from the gas was off by 0.38 eV on average (70% of their mean size), and too low in 16. Against seven measured activation energies of eliminations from silanes, halodisilanes and germanes in the gas, r²SCAN+rVV10 with zero-point terms was off by 0.18 eV on average (8%), and missed our mark on the changes between like reactions (0.28 eV off, or about 100% of their mean size). On those molecules ωB97M-V (7%) and CCSD(T) (5%) met our marks. The highest step of one atom's removal didn't predict the measured activation energies of eight whole etches of Si and SiO₂, and missed our mark. Three of those, all by halogens or their atoms, had a stage for which no path to a stable product was found, and the other five were off by 0.8 eV on average (about 80%). These checks, and any counts of repeated searches, are from calculations in our DFT code, another code. The quickest 26 of 28 steps that were searched afresh in both codes had the same sort of outcome, though in one a search found only a part of the path. Their r²SCAN+rVV10 barriers and other energies differed by a mean 0.018 eV (under 2%), and by at most 0.05 eV but for two reaction energies (0.13 and 0.28 eV), whose searches probably found different products. The other 2 weren't compared. RPBE has no dispersion term, so can put a state that dispersion binds, as it does a large adsorbed molecule, far too high. The methods' agreement is therefore also counted without it. A value “on a cluster” is a hybrid's on the slab, corrected to the named method on a cluster that is cut from it, and so isn't independent of that hybrid's."], "members": [{"member": "HCl", "note": "Its own record lists a doubt. Its path starts after some of the surface's atoms have changed their bonds, whose barrier wasn't calculated. In its product the site's dative bond has parted too. The last earlier step costs about 1 eV or more in r²SCAN+rVV10, and the values here include the relief of any strain that it left.", "r²SCAN+rVV10": -1.41, "HSE06-D3(BJ)": -1.21, "rev-vdW-DF2": -1.28, "RPBE": -1.41, "ωB97M-V on a cluster": -1.23}, {"member": "HF", "note": "Its own record lists a doubt. It's to the lowest product found. The path's own is -2.03 eV in r²SCAN+rVV10. The lowest product also has Si85–N99 parted, which its energy includes. The last earlier step costs about 1 eV or more in r²SCAN+rVV10, and the values here include the relief of any strain that it left.", "r²SCAN+rVV10": -2.27, "HSE06-D3(BJ)": -1.91, "rev-vdW-DF2": -2.02, "RPBE": -2.28}], "agreement": {"margin": 0.03, "all methods but RPBE and ωB97M-V on a cluster": {"on_each_member's_sign": {"agree": 2, "disagree": 0}, "on_each_pair's_order": {"agree": 1, "disagree": 0}}, "all methods": {"on_each_member's_sign": {"agree": 2, "disagree": 0}, "on_each_pair's_order": {"agree": 1, "disagree": 0}}, "HSE06-D3(BJ) against r²SCAN+rVV10": {"on_each_member's_sign": {"agree": 2, "disagree": 0}, "on_each_pair's_order": {"agree": 1, "disagree": 0}, "mean_difference": 0.28, "mean_absolute_difference_as_percent_of_the_mean_size": 15.2, "mean_absolute_difference_in_changes_between_members_as_percent_of_their_mean_size": 18.6}, "rev-vdW-DF2 against r²SCAN+rVV10": {"on_each_member's_sign": {"agree": 2, "disagree": 0}, "on_each_pair's_order": {"agree": 1, "disagree": 0}, "mean_difference": 0.19, "mean_absolute_difference_as_percent_of_the_mean_size": 10.3, "mean_absolute_difference_in_changes_between_members_as_percent_of_their_mean_size": 14.0}, "RPBE against r²SCAN+rVV10": {"on_each_member's_sign": {"agree": 2, "disagree": 0}, "on_each_pair's_order": {"agree": 1, "disagree": 0}, "mean_difference": -0.005, "mean_absolute_difference_as_percent_of_the_mean_size": 0.3, "mean_absolute_difference_in_changes_between_members_as_percent_of_their_mean_size": 1.2}}}]}